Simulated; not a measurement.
{"material": "A free film of non-polar orthorhombic (Pbcn) Hf0.5Zr0.5O2 with (100) faces, 6 layers of cations thick, at its crystal's own lattice, with 1 × (O replaced by 2 F) on each face of the cell", "series": ["A free film of non-polar orthorhombic (Pbcn) Hf0.5Zr0.5O2 with (100) faces, 6 layers of cations thick, at its crystal's own lattice, with both faces ended alike. What changes is the ending.", "A free film of Hf0.5Zr0.5O2 with faces that come from the fluorite cube's {100}, 6 layers of cations thick, at its crystal's own lattice, with 1 × (O replaced by 2 F) on each face of the cell. What changes is the phase and its face.", "A free film of a compound in the phase non-polar orthorhombic (Pbcn) with (100) faces, 6 layers of cations thick, at its crystal's own lattice, with 1 × (O replaced by 2 F) on each face of the cell. What changes is the compound."], "method": "Plane-wave PAW DFT in VASP 6.6.1, with static nuclei and a 600 eV cutoff, on a neutral periodic film of Zr6Hf6O22F4 with 14 Å of vacuum and a dipole correction. It was cut from the crystal's r²SCAN+rVV10 structure (indexed on a cell of 4.949, 5.694 and 5.209 Å at 90.0°, 90.0° and 90.0°), with a face of 5.209 × 5.694 Å at 90.0°. Hf and Zr fill alternate planes, which cross the film. Energies are on a 2×2 k-mesh that is shifted off Γ. Levels are on a 2×2 one with Γ, which can miss a band's edge, and so are HSE06's energies, as differences from r²SCAN+rVV10's. One-shot HSE06 is HSE06's energy and levels on r²SCAN+rVV10's orbitals, without self-consistency. There is no vibrational energy, substrate or electrode. The learned potential PET-MAD, with an electrostatic term of ours, relaxed 715 arrangements of a face on 2 cuts of the crystal, with the inside held, and then 62 whole films. It also relaxed 4 starts made from the forms that like films take at another thickness or strain, in a smaller cell or in a like compound, or from its own with Hf and Zr exchanged. With steps from PET-MAD, r²SCAN+rVV10 relaxed 5 structures, and this is the lowest that keeps the phase. The others ended +0.06, +0.20, +0.27 and +0.34 eV from it. No larger cell was searched, and no other phase unless this film or a like one fell into it. Every atom was free, with no symmetry. The other functionals' values are single points on that structure and on its crystal's. By our own marks, a film keeps its phase if at most a twentieth of its middle layers' bonds break, as few are new, and as vectors they lie within 0.35 Å of the crystal's on average. A bond that moves by over 1.2 Å counts as broken.", "known_errors": ["We have no measured energy for this sort of ending.", "The crystals' ionisation energies in HSE06, one-shot or self-consistent, against 9 from photoemission on oxides and GaN: 7% off on average (our mark is 10%), and 3 are too large in size; the changes between them are 71% off (mark 50%), and 24 of 27 go the right way. This missed our marks.", "A search with twice the effort, from another seed, found a lower form, by over 0.02 J/m², in 3 of 34 films with an ending or moved ions that keep their phase. The largest gain was 0.09 J/m², or 8% of their mean surface energy.", "The records give the forms so found, but a film with no such start may have missed as much.", "In PBEsol, Quantum ESPRESSO's energies for each area differ from VASP's by 1.1% on average, in 82 of our bare films.", "On average over the 306 of our bare Hf0.5Zr0.5O2 films that had both, one-shot HSE06 differs from self-consistent HSE06 by 0.2% in the energy for each area, +0.05 eV (+0.6%) in the ionisation energy and +0.13 eV (+2.4%) in the gap."], "doubts": ["It was cut through a plane of cations, which left at least one face grooved or stepped, with its outer plane only partly filled. Its layers here are equal groups of cations in order of their heights as cut, and one may span two planes.", "Some of these results are doubtful; see the notes after them."], "thickness_at_the_crystal's_density_nm": 1.48, "r²SCAN+rVV10_phase": "Of the 42 bonds that its middle has as cut, it has broken 0, and it has made 0 new. As vectors they lie 0.04 Å from the crystal's. The coordination there is 5.8. So it keeps its phase.", "energies": {"about": "The film's energy over that of its crystal and the gases, for the area of its two faces, so it's their mean. The cell takes up 4 HF and gives off 2 H2O, as free molecules at 0 K.", "surface_energy_J_per_m2": {"r²SCAN+rVV10": 0.561, "r²SCAN": 0.348, "PBEsol": 0.315, "LDA": 0.435, "one-shot HSE06": 0.261, "HSE06": 0.254, "spread_as_percent_of_the_main_value": 55}, "the_compound's_usual_phase": "monoclinic (P2₁/c)", "the_film's_energy_over_that_phase's_crystal_and_the_gases_meV_per_cation": {"r²SCAN+rVV10": 305.1, "r²SCAN": 214.8, "PBEsol": 243.5, "LDA": 328.6, "one-shot HSE06": 162.7, "HSE06": 162.6}, "its_own_crystal's_part_of_that_meV_per_cation": {"r²SCAN+rVV10": 131.9, "r²SCAN": 107.4, "PBEsol": 146.2, "LDA": 194.4, "one-shot HSE06": 82.2, "HSE06": 84.1}, "coverage": "3.37 × (O replaced by 2 F) per nm²", "energy_of_the_change_from_the_bare_film_eV": {"for": "each (O replaced by 2 F)", "r²SCAN+rVV10": -3.141, "r²SCAN": -3.123, "PBEsol": -2.857, "LDA": -3.006, "one-shot HSE06": -3.009, "HSE06": -3.01, "methods_agree_on_the_sign": "yes"}}, "r²SCAN+rVV10_stress": {"about": "The film's stress beyond its crystal's, as the mean of its two faces. It's positive where a face would shrink, and x is along the cell's first axis.", "surface_stress_N_per_m": {"xx": -1.96, "yy": -1.28, "xy": -0.04}}, "levels_eV": {"the_top's_vacuum_over_the_bottom's": {"r²SCAN+rVV10": 0.35, "r²SCAN": 0.35, "PBEsol": 0.33, "LDA": 0.33, "HSE06": 0.35}, "about_the_edges": "Against the vacuum beside each face. The film's own edges are its last filled and first empty levels, wherever in the film they lie. The crystal's edges are those of the bulk, placed by the mean potential at the middle layers' cations, so they leave out surface states and confinement.", "the_film's_own_edges": {"r²SCAN+rVV10": {"top": {"ionisation_energy": 8.97, "electron_affinity": 3.82}, "bottom": {"ionisation_energy": 8.63, "electron_affinity": 3.47}, "gap": 5.15}, "one-shot HSE06": {"top": {"ionisation_energy": 9.73, "electron_affinity": 3.34}, "bottom": {"ionisation_energy": 9.38, "electron_affinity": 3.0}, "gap": 6.39}, "HSE06": {"top": {"ionisation_energy": 9.8, "electron_affinity": 3.51}, "bottom": {"ionisation_energy": 9.45, "electron_affinity": 3.17}, "gap": 6.29}}, "the_crystal's_edges": {"r²SCAN+rVV10": {"top": {"ionisation_energy": 9.03, "electron_affinity": 3.85}, "bottom": {"ionisation_energy": 8.69, "electron_affinity": 3.51}, "gap": 5.19}, "one-shot HSE06": {"top": {"ionisation_energy": 9.78, "electron_affinity": 3.39}, "bottom": {"ionisation_energy": 9.44, "electron_affinity": 3.05}, "gap": 6.4}, "HSE06": {"top": {"ionisation_energy": 9.86, "electron_affinity": 3.57}, "bottom": {"ionisation_energy": 9.52, "electron_affinity": 3.23}, "gap": 6.29}}, "change_in_the_crystal's_ionisation_energy_from_the_bare_film_as_the_faces'_mean": {"r²SCAN+rVV10": 0.93, "one-shot HSE06": 0.93, "HSE06": 1.01, "methods_agree_on_the_sign": "yes"}}, "r²SCAN+rVV10_structure": {"about": "Coordinations are Hoppe's effective ones, with their weighted bond lengths. An anion's charge is Bader's, with its hydrogens'. A face's anions are those down to 1.2 Å under its outer layer of cations.", "space_group_within_0.05_A": "P1", "its_cut_leaves_two_like_faces": true, "the_crystal": {"coordination": 5.8, "bond_A": 2.089, "bader_charge_e": 2.68, "anions": ["8 O on 3 cations at 2.10 Å, -1.34 e"]}, "layers_of_cations_from_the_top": {"coordination": [4.8, 5.8, 5.8, 5.9, 5.6, 5.3], "bond_A": [2.018, 2.069, 2.095, 2.081, 2.088, 2.031], "bader_charge_e": [2.63, 2.67, 2.69, 2.66, 2.67, 2.66]}, "each_face's_anions_and_any_foreign_ones_inside": {"top": ["1 F on 1 cation at 1.91 Å, -0.70 e", "1 F on 2 cations at 2.13 Å, -0.77 e", "2 O on 2 cations at 1.94 Å, -1.23 e", "1 O on 3 cations at 2.07 Å, -1.31 e"], "bottom": ["1 F on 1 cation at 1.91 Å, -0.69 e", "1 F on 2 cations at 2.12 Å, -0.77 e", "1 O on 2 cations at 1.95 Å, -1.23 e", "2 O on 3 cations at 2.08 Å, -1.29 e"]}, "cell_A": [[5.209, 0.0, 0.0], [0.0, 5.694, 0.0], [0.0, 0.0, 32.1]], "fractional_positions": {"F": "0.2110 0.8106 0.7813; 0.5809 0.3747 0.6833; 0.3657 0.0733 0.3042; 0.7274 0.2447 0.2187", "Hf": "0.2550 0.8301 0.7223; 0.2449 0.3076 0.6516; 0.2559 0.8088 0.5757; 0.2528 0.3111 0.4985; 0.2598 0.8147 0.4213; 0.2509 0.3288 0.3472", "O": "0.6026 0.8394 0.7014; 0.1158 0.1010 0.6957; 0.0879 0.5917 0.6865; 0.9299 0.3914 0.6174; 0.4332 0.5934 0.6171; 0.9378 0.8948 0.6111; 0.4342 0.0888 0.6111; 0.5788 0.8872 0.5411; 0.0808 0.0926 0.5404; 0.0794 0.5927 0.5337; 0.5772 0.3878 0.5327; 0.9321 0.3888 0.4636; 0.4276 0.5940 0.4632; 0.4289 0.0917 0.4569; 0.9323 0.8867 0.4556; 0.0806 0.0997 0.3868; 0.5758 0.8928 0.3853; 0.5791 0.3968 0.3807; 0.0852 0.6097 0.3771; 0.9707 0.4205 0.3064; 0.4928 0.5082 0.3046; 0.8452 0.9416 0.3010", "Zr": "0.7564 0.6826 0.6528; 0.7533 0.1789 0.5753; 0.7548 0.6791 0.4981; 0.7523 0.1778 0.4213; 0.7576 0.6903 0.3398; 0.7015 0.2311 0.2779"}}, "notes_on_the_results": {"doubts": ["It lies on another cut of the crystal than the one that breaks the fewest bonds, on which it ended higher or left its phase. Like films may lie on either cut, and a difference between them can be mainly due to that.", "The bare film that its change counts from lies on another cut of the crystal, so that change includes rearranging the film from one cut to the other.", "The bare film that its change counts from is only metastable, 0.41 J/m² over one that has left the phase, in r²SCAN+rVV10."]}, "run_times": ["a crystal's r²SCAN+rVV10 relaxation in VASP, with steps from PET-MAD, 2 runs (12 atoms): 255 to 406 s each on 16 vCPUs (AMD EPYC).", "a search of the faces with the learned potential PET-MAD, 6 runs (36 to 38 atoms): 90 to 244 s each on 16 vCPUs (AMD EPYC, Intel Xeon).", "a film's r²SCAN+rVV10 relaxation in VASP, with steps from PET-MAD, 10 runs (36 to 38 atoms): 384 to 1,146 s each on 16 vCPUs (AMD EPYC, Intel Xeon).", "relaxations with the learned potential PET-MAD, 8 runs (36 to 38 atoms): 12 to 71 s each on 8 vCPUs (AMD EPYC, Intel Xeon).", "a film's single points in VASP, in r²SCAN+rVV10, r²SCAN, PBEsol and the LDA, with Bader's charges by critic2, 2 runs (36 to 38 atoms): 658 to 798 s each on 16 vCPUs (AMD EPYC, Intel Xeon).", "a film's one-shot HSE06 single point in VASP, after one in r²SCAN+rVV10, 2 runs (36 to 38 atoms): 454 to 556 s each on 16 vCPUs (AMD EPYC).", "a film's HSE06 single point in VASP, after one in r²SCAN+rVV10, 2 runs (36 to 38 atoms): 2,638 to 3,261 s each on 32 vCPUs (AMD EPYC).", "a crystal's single points in VASP, in r²SCAN+rVV10, r²SCAN, PBEsol and the LDA, with Bader's charges by critic2 (12 atoms): 195 s on 8 vCPUs (AMD EPYC).", "a crystal's one-shot HSE06 single point in VASP, after one in r²SCAN+rVV10, 3 runs (12 atoms): 107 to 210 s each on 8 vCPUs (AMD EPYC, Intel Xeon).", "a crystal's HSE06 single point in VASP, after one in r²SCAN+rVV10 (12 atoms): 754 s on 16 vCPUs (AMD EPYC).", "a crystal's single points in VASP, in r²SCAN+rVV10, r²SCAN, PBEsol and the LDA, with Bader's charges by critic2, 2 runs (12 atoms): 199 to 322 s each on 16 vCPUs (AMD EPYC, Intel Xeon).", "a crystal's HSE06 single point in VASP, after one in r²SCAN+rVV10, 2 runs (12 atoms): 631 to 929 s each on 32 vCPUs (AMD EPYC, Intel Xeon).", "a molecule's r²SCAN+rVV10 relaxation in VASP, and its single points in the other functionals, 2 runs (2 to 3 atoms): 457 to 496 s each on 16 vCPUs (AMD EPYC)."]}